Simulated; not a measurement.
{"formula": "Pt2Te", "space_group": "Cmcm", "property": "Bader charges", "method": {"name": "r²SCAN+rVV10, with Bader's analysis of the density", "program": "our DFT code", "known_error": "In our tests on over 100 crystals, our DFT code's and VASP's mean charges of an element differed by 0.01 e in the median, and by about 0.3 e at most, in perchlorates, where our DFT code's match a calculation with all the electrons."}, "notes": ["A Bader charge is not an oxidation state: in a salt it's usually smaller, and in an alloy it also counts how the atoms share the space.", "Our own script averages the atoms' charges, and gives any maximum of the density on a bond between two like atoms of a non-metal or metalloid to those atoms.", "Electrons between the atoms, as in an electride, count as an atom's unless the density has a maximum there.", "The values leave out spin–orbit coupling."], "values": {"mean_charges_e": {"Pt": -0.21, "Te": 0.43}, "mean_basin_volumes_Å3": {"Pt": 17.9, "Te": 26.3}}, "structure": {"cell": {"a": 3.945, "b": 16.033, "c": 3.927}, "sites": [["Pt", "4c", 0, 0.0614, 0.25], ["Pt", "4c", 0, 0.431, 0.25], ["Te", "4c", 0, 0.8259, 0.25]], "relaxed_in": "r²SCAN+rVV10", "starting_structure": "a calculated one from the Alexandria database"}, "ground_state": {"method": "r²SCAN+rVV10", "program": "our DFT code", "energy_above_hull_meV_per_atom": 85, "magnetic_order": "none"}, "run_times": {"this_property": ["Our DFT code, r²SCAN+rVV10 single point with Bader charges (6 atoms, 800 k-points): 28 s on 4 vCPUs (AMD EPYC)."]}}